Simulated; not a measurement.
{"formula": "C16H16N2O3S", "space_group": "P-1", "property": "electric field gradients and quadrupole couplings", "method": {"name": "r²SCAN+rVV10", "program": "dft", "known_error": "In our tests on 74 crystals, 83 quadrupole couplings of various elements lay typically 10% from the measured ones, and within 25% four times in five, though small ones can be far off."}, "notes": ["The gradients are for atoms at rest. Vzz is the tensor's principal value of largest size. A coupling is the size of eQVzz/h, for the isotope's tabulated quadrupole moment Q (Stone, IAEA, INDC(NDS)-0833, 2021). A site's number counts its element's sites in the structure's order.", "Our tests had no ²H, and no ¹⁴N in a molecule. Where water or a CH₃, NH₃ or NH₄ group turns, a measured coupling is an average, and can be far smaller.", "The remaining notes are on the crystal's structure and ground state.", "In a crystal of molecules, the gap in r²SCAN+rVV10 was typically 35 to 45% narrower than by G₀W₀ in our tests."], "caution": "Some of these results are doubtful; see the notes after them.", "values": {"sites": {"C1": {"Vzz_1e21_V_per_m2": 3.11, "asymmetry": 0.14}, "C2": {"Vzz_1e21_V_per_m2": 3.34, "asymmetry": 0.84}, "C3": {"Vzz_1e21_V_per_m2": 1.38, "asymmetry": 0.99}, "C4": {"Vzz_1e21_V_per_m2": 2.21, "asymmetry": 0.26}, "C5": {"Vzz_1e21_V_per_m2": 4.71, "asymmetry": 0.06}, "C6": {"Vzz_1e21_V_per_m2": 3.4, "asymmetry": 0.09}, "C7": {"Vzz_1e21_V_per_m2": -3.74, "asymmetry": 0.12}, "C8": {"Vzz_1e21_V_per_m2": -3.3, "asymmetry": 0.23}, "C9": {"Vzz_1e21_V_per_m2": -2.4, "asymmetry": 0.89}, "C10": {"Vzz_1e21_V_per_m2": 2.89, "asymmetry": 0.21}, "C11": {"Vzz_1e21_V_per_m2": 2.12, "asymmetry": 0.31}, "C12": {"Vzz_1e21_V_per_m2": 2.11, "asymmetry": 0.27}, "C13": {"Vzz_1e21_V_per_m2": 2.26, "asymmetry": 0.96}, "C14": {"Vzz_1e21_V_per_m2": 2.15, "asymmetry": 0.24}, "C15": {"Vzz_1e21_V_per_m2": 2.9, "asymmetry": 0.16}, "C16": {"Vzz_1e21_V_per_m2": 4.7, "asymmetry": 0.03}, "H1": {"Vzz_1e21_V_per_m2": 2.87, "asymmetry": 0.07, "isotope": "2H", "quadrupole_coupling_size_MHz": 0.199, "highest_NQR_line_MHz": 0.153}, "H2": {"Vzz_1e21_V_per_m2": 2.9, "asymmetry": 0.2, "isotope": "2H", "quadrupole_coupling_size_MHz": 0.2, "highest_NQR_line_MHz": 0.16}, "H3": {"Vzz_1e21_V_per_m2": 2.71, "asymmetry": 0.08, "isotope": "2H", "quadrupole_coupling_size_MHz": 0.187, "highest_NQR_line_MHz": 0.144}, "H4": {"Vzz_1e21_V_per_m2": 2.86, "asymmetry": 0.07, "isotope": "2H", "quadrupole_coupling_size_MHz": 0.198, "highest_NQR_line_MHz": 0.152}, "H5": {"Vzz_1e21_V_per_m2": 2.79, "asymmetry": 0.09, "isotope": "2H", "quadrupole_coupling_size_MHz": 0.193, "highest_NQR_line_MHz": 0.149}, "H6": {"Vzz_1e21_V_per_m2": 2.83, "asymmetry": 0.04, "isotope": "2H", "quadrupole_coupling_size_MHz": 0.195, "highest_NQR_line_MHz": 0.149}, "H7": {"Vzz_1e21_V_per_m2": 3.05, "asymmetry": 0.2, "isotope": "2H", "quadrupole_coupling_size_MHz": 0.211, "highest_NQR_line_MHz": 0.169}, "H8": {"Vzz_1e21_V_per_m2": 2.81, "asymmetry": 0.07, "isotope": "2H", "quadrupole_coupling_size_MHz": 0.194, "highest_NQR_line_MHz": 0.149}, "H9": {"Vzz_1e21_V_per_m2": 2.88, "asymmetry": 0.08, "isotope": "2H", "quadrupole_coupling_size_MHz": 0.199, "highest_NQR_line_MHz": 0.153}, "H10": {"Vzz_1e21_V_per_m2": 2.69, "asymmetry": 0.07, "isotope": "2H", "quadrupole_coupling_size_MHz": 0.186, "highest_NQR_line_MHz": 0.143}, "H11": {"Vzz_1e21_V_per_m2": 2.73, "asymmetry": 0.09, "isotope": "2H", "quadrupole_coupling_size_MHz": 0.189, "highest_NQR_line_MHz": 0.146}, "H12": {"Vzz_1e21_V_per_m2": 2.92, "asymmetry": 0.07, "isotope": "2H", "quadrupole_coupling_size_MHz": 0.202, "highest_NQR_line_MHz": 0.155}, "H13": {"Vzz_1e21_V_per_m2": 2.91, "asymmetry": 0.06, "isotope": "2H", "quadrupole_coupling_size_MHz": 0.201, "highest_NQR_line_MHz": 0.154}, "H14": {"Vzz_1e21_V_per_m2": 2.85, "asymmetry": 0.07, "isotope": "2H", "quadrupole_coupling_size_MHz": 0.197, "highest_NQR_line_MHz": 0.152}, "H15": {"Vzz_1e21_V_per_m2": 2.8, "asymmetry": 0.11, "isotope": "2H", "quadrupole_coupling_size_MHz": 0.194, "highest_NQR_line_MHz": 0.15}, "H16": {"Vzz_1e21_V_per_m2": 2.7, "asymmetry": 0.09, "isotope": "2H", "quadrupole_coupling_size_MHz": 0.186, "highest_NQR_line_MHz": 0.144}, "O1": {"Vzz_1e21_V_per_m2": -14.9, "asymmetry": 0.19, "isotope": "17O", "quadrupole_coupling_size_MHz": 9.24, "highest_NQR_line_MHz": 2.75}, "O2": {"Vzz_1e21_V_per_m2": 17.2, "asymmetry": 0.68, "isotope": "17O", "quadrupole_coupling_size_MHz": 10.7, "highest_NQR_line_MHz": 2.97}, "O3": {"Vzz_1e21_V_per_m2": 17.1, "asymmetry": 0.63, "isotope": "17O", "quadrupole_coupling_size_MHz": 10.6, "highest_NQR_line_MHz": 2.98}, "N1": {"Vzz_1e21_V_per_m2": -6.5, "asymmetry": 0.6, "Vzz_axis": "at 86° to the line to its nearest atom, an H", "isotope": "14N", "quadrupole_coupling_size_MHz": 3.21, "highest_NQR_line_MHz": 2.89}, "N2": {"Vzz_1e21_V_per_m2": -6.83, "asymmetry": 0.46, "Vzz_axis": "at 88° to the line to its nearest atom, an H", "isotope": "14N", "quadrupole_coupling_size_MHz": 3.38, "highest_NQR_line_MHz": 2.92}, "S": {"Vzz_1e21_V_per_m2": 20.5, "asymmetry": 0.77, "isotope": "33S", "quadrupole_coupling_size_MHz": 34.4, "highest_NQR_line_MHz": 18.8}}}, "structure": {"cell": {"a": 7.393, "b": 8.996, "c": 12.022, "alpha": 92.1, "beta": 104.4, "gamma": 111.02}, "sites": [["C", "2i", 0.0187, 0.193, 0.4482], ["C", "2i", 0.0139, 0.7451, 0.3532], ["C", "2i", 0.0646, 0.3018, 0.5471], ["C", "2i", 0.1047, 0.2417, 0.3596], ["C", "2i", 0.1621, 0.6065, 0.9223], ["C", "2i", 0.197, 0.4607, 0.5539], ["C", "2i", 0.2336, 0.4017, 0.3663], ["C", "2i", 0.224, 0.8732, -0.0024], ["C", "2i", 0.2326, 0.9792, 0.0893], ["C", "2i", 0.2747, 0.1403, 0.0785], ["C", "2i", 0.2611, 0.9312, 0.8966], ["C", "2i", 0.2789, 0.5123, 0.4638], ["C", "2i", 0.2889, 0.9577, 0.298], ["C", "2i", 0.3086, 0.1973, 0.9766], ["C", "2i", 0.3022, 0.0926, 0.8865], ["C", "2i", 0.4081, 0.6018, 0.2641], ["H", "2i", 0.0723, 0.1583, 0.2834], ["H", "2i", 0.0556, 0.8084, 0.1722], ["H", "2i", 0.039, 0.5996, 0.8472], ["H", "2i", 0.0825, 0.9311, 0.5594], ["H", "2i", 0.127, 0.4906, 0.9536], ["H", "2i", 0.2339, 0.545, 0.6307], ["H", "2i", 0.2837, 0.9102, 0.461], ["H", "2i", 0.2793, 0.2203, 0.1496], ["H", "2i", 0.2637, 0.8536, 0.8268], ["H", "2i", 0.3027, 0.6397, 0.8978], ["H", "2i", 0.3029, 0.6632, 0.2537], ["H", "2i", 0.3384, 0.3227, 0.9674], ["H", "2i", 0.33, 0.1353, 0.8068], ["H", "2i", 0.3791, 0.6366, 0.4713], ["H", "2i", 0.4564, 0.6002, 0.1859], ["H", "2i", 0.4601, 0.3376, 0.6618], ["O", "2i", 0.0771, 0.3276, 0.7456], ["O", "2i", 0.1808, 0.7183, 0.0161], ["O", "2i", 0.3082, 0.4369, 0.2748], ["N", "2i", 0.1819, 0.9119, 0.1868], ["N", "2i", 0.1955, 0.8764, 0.3769], ["S", "2i", 0.4796, 0.8976, 0.6528]], "relaxed_in": "r²SCAN+rVV10", "starting_structure": "a measured one from the Crystallography Open Database"}, "ground_state": {"method": "r²SCAN+rVV10", "program": "dft", "energy_above_hull_meV_per_atom": 210, "magnetic_order": "none"}, "notes_on_the_results": {"notes": ["By Löwdin's projections, N1's p orbital along the axis of Vzz holds 1.55 electrons, and the two across it 1.25 each on average; N2's p orbital along the axis of Vzz holds 1.58 electrons, and the two across it 1.24 each on average. These counts move charge from anions to cations, so they compare only between sites with like neighbours, and to about 0.03 electron. In our tests such counts followed large changes of a gradient, but not always those of about 10%.", "Where the asymmetry is near 1, Vzz's sign and axis say little.", "The remaining notes are on the crystal's structure and ground state.", "Its volume ends 7% smaller than in the measured structure from which it began. The calculation leaves out thermal and zero-point expansion."]}, "run_times": {"this_property": ["r²SCAN+rVV10 single point with electric field gradients (76 atoms, 60 k-points): 22 s on 16 vCPUs (AMD EPYC).", "r²SCAN+rVV10 single point (76 atoms, 60 k-points): 82 s on 16 vCPUs (Intel Xeon).", "Together these used 28 vCPU-minutes."]}}